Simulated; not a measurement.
{"formula": "Ta4Mo3", "space_group": "C2/m", "property": "orbital make-up of the electronic states", "method": {"name": "r²SCAN, with Löwdin's projections of the states", "program": "our DFT code", "known_error": "In our tests on 61 crystals, our DFT code and VASP agreed within 0.05 eV on a centre and 1 point on a share nine times in ten, but another choice of orbitals often changes a share by 10 to 60% of itself, and typically moves a centre by 0.1 eV, or by 0.3 for an early metal's d and 0.7 for a metal's p."}, "notes": ["Our DFT code projects the states on free atoms' orbitals, made orthogonal by Löwdin's method, and our own script averages over energy, so counts and shares are approximate.", "A shell's centre is the mean energy of the middle 80% of its filled states, over all its element's atoms, and its marks are the means around their 10% and 90% points. Its count includes its share of the bonds, so a formally empty shell has one too.", "Energies are from the Fermi level, and states are counted down to −17 eV. A shell may have gaps between its marks, so its centre is a mean and needn't be a level. Weight in a distant band can pull a mark far out, and the centre too.", "Densities of states are of both spins, and are converged to about 5%, except beside narrow peaks and in dips. Those at the Fermi level are averaged over about 0.1 eV, so beside a steep edge they take in its tail.", "The rest of the states lies in shells that aren't named, such as most elements' outer s, or in no orbital, as between the atoms. Most metals' empty p shells aren't projected on, so their neighbours' counts and shares take in part of that weight.", "These states are calculated without spin–orbit coupling, which would split Ta 5d."], "values": {"filled_shells": {"Ta 5d": {"electrons_per_atom": 3.9, "centre_eV": -2.03, "lower_mark_eV": -4.0, "upper_mark_eV": -0.5}, "Mo 4d": {"electrons_per_atom": 5.3, "centre_eV": -2.06, "lower_mark_eV": -4.0, "upper_mark_eV": -0.6}}, "states_at_the_fermi_level_per_eV_per_atom": 0.64, "mean_states_per_eV_per_atom_in_ranges_from_the_fermi_level": {"−1.5 to 0 eV": 1.25, "−0.3 to 0 eV": 0.87, "0 to 0.3 eV": 0.53, "0 to 1.5 eV": 0.42}, "shares_at_the_fermi_level_percent": {"Ta 5d": 49, "Mo 4d": 33, "the rest": 18}, "states_at_the_fermi_level_per_eV_per_atom_of_its_element": {"Ta 5d": 0.54, "Mo 4d": 0.49}}, "structure": {"cell": {"a": 10.329, "b": 3.22, "c": 7.158, "beta": 97.66}, "sites": [["Ta", "4i", 0.2946, 0, 0.8563], ["Ta", "4i", 0.4317, 0, 0.288], ["Mo", "2a", 0, 0, 0], ["Mo", "4i", 0.1474, 0, 0.4338]], "relaxed_in": "r²SCAN", "starting_structure": "a calculated one from the Alexandria database"}, "ground_state": {"method": "r²SCAN", "program": "our DFT code", "energy_above_hull_meV_per_atom": 2, "magnetic_order": "none"}, "notes_on_the_results": {"notes": ["Within 1.5 eV of the Fermi level the density of states, per eV and atom and averaged over about 0.1 eV, is highest (1.60) at −0.85 eV. It stays above half of that from −2.38 to −0.08 eV, which reaches beyond those 1.5 eV. Within 1.5 eV of the Fermi level it is lowest (0.36) at +1.00 eV."]}, "run_times": {"this_property": ["Our DFT code, r²SCAN single point with density of states (7 atoms, 720 k-points, 4,410-point k-mesh for the density of states): 40 s on 16 vCPUs (AMD EPYC)."]}}